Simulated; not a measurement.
{"property": "formation energy and charge levels of a defect in a 2D semiconductor or insulator", "host": "monolayer PtSe₂ (1T)", "formula": "PtSe2", "defect": "Nb on a site of Se", "symbol": "Nb_Se", "series": ["Atoms on a site of Se, in monolayer PtSe₂, with what is put in changing", "Monolayers with Nb on the site of an anion, with the host changing"], "method": "Plane-wave PAW DFT in our DFT code, on a free-standing monolayer that repeats only in its plane, with no symmetry and no vibrations. r²SCAN+rVV10 made 81 rough relaxations in a cell of 36 sites at one k-point, from different sites, remade bonds, random moves and net spins, and from the lowest neutral shapes among 120 relaxations in a learned potential. The search had no starts from the learned potential PET-MAD. In 3,051 other cases its starts gave a neutral form over 0.1 eV (4% of a typical gap) below the other first starts' in 1.0%, and such a form of another defect in 2.4%. That test covered only neutral states. r²SCAN+rVV10 relaxed the lowest few at each charge in the main cell of 75 sites at Γ, and HSE06, which has no dispersion here, relaxed the lowest few of those, and each charge's shape at the next. r²SCAN+rVV10 also tried HSE06's lowest. rev-vdW-DF2 relaxed only r²SCAN+rVV10's lowest, or failing that HSE06's. Each of these three functionals has its own lattice, which is held. Forces were brought under 0.025 eV/Å. The charges from −2 to +2 were tried. The screened hybrid is a single point on HSE06's structure. It is r²SCAN with a share of exact exchange that follows the sheet's calculated screening, from 6% at short range to 100% at long range. Spin–orbit coupling is only in the values that name it, which are single points with any moment along the normal. Each listed charge's lowest state in the main cell was tested by our DFT code's search for lower electronic states. A charged cell is corrected to a lone defect by our own form of the dielectric-slab correction (after Komsa and others, Phys. Rev. X 4, 031044), with r²SCAN+rVV10's static polarisabilities and the far atoms' potentials.", "lab_check_and_known_error": "This kind missed its lab check for levels, sites and ionisation energies, and passed it for the type of doping. The levels were measured by tunnelling in Mo and W dichalcogenides on substrates, while these sheets are free, and are themselves uncertain by 0.1 to 0.35 eV. With spin–orbit shifts added, HSE06's one-electron levels missed 21 measured depths by 0.30 eV on average (14% of the gap, against a mark of 10%), mostly by being shallower, and ordered 87% of clearly different pairs rightly. Its charge transition levels missed 12 by 0.29 eV (15%), the screened hybrid's by 0.27 (14%), and both ordered only 55% rightly. HSE06 had the measured type of doping in 24 of 26 cases, and the site, shape or spin in 10 of 14, some of them measured on thicker crystals, and two hosts' ionisation energies missed by 3% on average. Before doubtful measurements were set aside those were 25 of 29, 10 of 15 and, for three hosts, 6%. No formation energy was checked against a measurement. In r²SCAN+rVV10, and mostly in Mo and W dichalcogenides, a cell about twice as large moved formation energies and levels by 0.02 eV on average (under 1% of the mean energy or gap), though a shallow carrier's can move by 0.2. In that functional VASP repeated 49 formation energies to 0.02 eV on average (0.7% of their mean size), and 99 levels to under 0.01 eV (0.3% of the gap). In 59 cases from across this kind, a search with three times the starts found an HSE06 state that was over 0.1 eV lower (4% of a typical gap) at 10 of 195 charges, by up to 0.85 eV, though at none in a Mo or W dichalcogenide.", "definitions": "A defect counts as named while its guests stay near their sites and no other atom leaves its own by most of a bond. Other defects of the same atoms, such as swaps, weren't searched in full. Charge transition levels are thermodynamic, between the lowest shapes and spins found at each charge, and include the weakly screened energy of charging a sheet in vacuum. Of the band gaps, only the screened hybrid's and G₀W₀'s have that energy too, so a level just beyond another method's edge (a negative depth) can be inside a free sheet's gap. The screened hybrid's depths can be a few tenths of an eV too large, as its gap is mostly wider than G₀W₀'s and lacks spin–orbit coupling. A substrate or a dielectric would narrow the gap, and make donors and acceptors shallower. A carrier spreads over the cell if its mean weight on the outer half of the atoms is over 60% of that on all. A charge that is only such a carrier isn't counted, and a method that doesn't hold a charge has no value for its levels. A defect that is positive at mid-gap acts as a donor, and one that is negative as an acceptor, while a neutral one may still be a deep trap. There two charges are given where a level lies within 0.1 eV, and a neutral defect's spread carrier counts as given up. The screening length is 2π times the in-plane polarisability. One-electron levels are Kohn–Sham eigenvalues above that method's valence band, aligned by the far atoms with no charge correction. They're among the ten bands on either side of the last filled one, less those that spread over the cell. Without spin or spin–orbit coupling each holds two electrons. HSE06's solid reservoirs have r²SCAN+rVV10's cells, which are scaled to its own minimum unless they hold layers, chains or molecules. In a limit that is rich in one of the host's elements, the monolayer sets the other's, and no further compound is considered. A method in which the monolayer is unstable against its elements has no such limits. Heights count from the bent sheet, and nearest atoms are in Å from the defect's middle, with z along the normal. Moments are Hirshfeld's. A small v is a vacancy.", "notes": ["HSE06 suits metals poorly, so its formation energies that rest on metallic Pt are less sure, though the levels don't rest on that. In HSE06, r²SCAN+rVV10 and rev-vdW-DF2 that metal has a cohesion of about 4.9, 6.1 and 5.9 eV an atom.", "In HSE06 and r²SCAN+rVV10 neutral Nb_Se is metastable, since the same atoms are lower as another defect, which is described at the end. No barrier between them was calculated, and no other neutral value is of that form.", "In HSE06 the level to the charge +2 lies well inside the valence band, and isn't listed.", "In HSE06 the level to the charge -2 lies well inside the conduction band, and isn't listed.", "In HSE06 the charge +1 is stable over less than 0.15 eV, which is within the method's error."], "host_values": {"lattice_constants_Å": {"HSE06": [3.692], "r²SCAN+rVV10": [3.684], "rev-vdW-DF2": [3.719]}, "bonds_in_HSE06_Å": {"Pt–Se": [2.5]}, "band_gap_eV": {"HSE06": 1.98, "screened hybrid": 2.47, "r²SCAN+rVV10": 1.57, "rev-vdW-DF2": 1.3, "r²SCAN+rVV10 with spin–orbit coupling": 1.4, "G₀W₀ from r²SCAN, on HSE06's structure": 2.35}, "valence_band_from_the_vacuum_eV": {"HSE06": -6.13, "screened hybrid": -6.44, "r²SCAN+rVV10": -5.95, "rev-vdW-DF2": -5.86, "r²SCAN+rVV10 with spin–orbit coupling": -5.75}, "static_screening_length_in_r²SCAN+rVV10_Å": 45.9, "formation_energy_eV_per_formula_unit": {"HSE06": -1.55, "r²SCAN+rVV10": -1.06, "rev-vdW-DF2": -0.88}}, "formation_energy_when_neutral_eV": {"caution": "Some of these results are doubtful; see the notes after them.", "from bcc Nb and solid Se (P3_121)": {"HSE06": 2.26, "r²SCAN+rVV10": 2.34, "rev-vdW-DF2": 2.46}, "on the two limits": "They are lower bounds, since a guest's own compounds with the host's elements may form first, which can raise them by several eV.", "Pt-rich, with Nb from bcc Nb": {"HSE06": 1.49, "r²SCAN+rVV10": 1.8, "rev-vdW-DF2": 2.02}, "Se-rich, with Nb from bcc Nb": {"HSE06": 2.26, "r²SCAN+rVV10": 2.34, "rev-vdW-DF2": 2.46}, "notes_on_the_results": {"caution": ["The defect overlaps its images, so this value depends on the cell's size. In r²SCAN+rVV10 it moves by +0.23 eV from Γ to the zone's boundary. At the charge 0 the same atoms were 1.2 eV lower as another defect, in HSE06, which isn't counted."]}}, "charge_with_the_Fermi_level_at_mid_gap": {"HSE06": "0", "screened hybrid": "0", "r²SCAN+rVV10": "0", "rev-vdW-DF2": "0"}, "charges_stable_within_the_gap": {"HSE06": [1, 0, -1], "screened hybrid": [1, 0, -1]}, "charge_transition_levels": [{"transition": "(+1/0)", "caution": "Some of these results are doubtful; see the notes after them.", "from_the_vacuum_eV": {"HSE06": -6.0, "screened hybrid": -5.95, "r²SCAN+rVV10": -5.86, "rev-vdW-DF2": -5.7, "r²SCAN+rVV10 with spin–orbit coupling": -5.83}, "above_the_valence_band_eV": {"HSE06": 0.14, "screened hybrid": 0.49, "r²SCAN+rVV10": 0.09, "rev-vdW-DF2": 0.16, "r²SCAN+rVV10 with spin–orbit coupling": -0.08}, "below_the_conduction_band_eV": {"HSE06": 1.84, "screened hybrid": 1.98, "r²SCAN+rVV10": 1.48, "rev-vdW-DF2": 1.14, "r²SCAN+rVV10 with spin–orbit coupling": 1.48}, "notes_on_the_results": {"caution": ["At the charge 0 the same atoms were 1.2 eV lower as another defect, in HSE06, which isn't counted."]}}, {"transition": "(0/-1)", "caution": "Some of these results are doubtful; see the notes after them.", "from_the_vacuum_eV": {"HSE06": -4.65, "screened hybrid": -4.72, "r²SCAN+rVV10": -4.69, "rev-vdW-DF2": -4.99, "r²SCAN+rVV10 with spin–orbit coupling": -4.66}, "above_the_valence_band_eV": {"HSE06": 1.49, "screened hybrid": 1.73, "r²SCAN+rVV10": 1.26, "rev-vdW-DF2": 0.88, "r²SCAN+rVV10 with spin–orbit coupling": 1.09}, "below_the_conduction_band_eV": {"HSE06": 0.49, "screened hybrid": 0.75, "r²SCAN+rVV10": 0.32, "rev-vdW-DF2": 0.43, "r²SCAN+rVV10 with spin–orbit coupling": 0.3}, "notes_on_the_results": {"caution": ["At the charge 0 the same atoms were 1.2 eV lower as another defect, in HSE06, which isn't counted."]}}], "agreement_of_the_methods": "HSE06, r²SCAN+rVV10 and rev-vdW-DF2 agree on the sign of the formation energy from the elements, and span 0.20 eV, or 8% of the largest. HSE06, screened hybrid, r²SCAN+rVV10 and rev-vdW-DF2 agree on its charge at mid-gap. From the vacuum, the 4 functionals' (+1/0) levels span 0.30 eV, or 15% of HSE06's gap. From the vacuum, the 4 functionals' (0/-1) levels span 0.34 eV, or 17% of HSE06's gap.", "states": [{"charge": 1, "method": "HSE06", "net_spin_μB": 0, "structure": "One Nb lies 0.27 Å inwards from a site of Se, with 3 Pt at 2.43 Å and 3 Se at 3.18 Å.", "Bader_charges_e": ["Nb +1.57"], "one_electron_levels_in_the_gap_eV": {"HSE06": ["1.12: empty, 71% on Nb, 16% on Se, 12% on Pt", "1.70 (×2): empty, 61% on Nb, 22% on Se, 17% on Pt"], "r²SCAN+rVV10 with spin–orbit coupling": ["0.59 (×2): empty", "1.05 (×4): empty", "1.36 (×4): empty"]}, "charge_correction_eV": 0.81, "nearest_atoms": ["Nb 0.00 0.00 0.97", "Pt 0.00 -2.18 -0.10", "Pt -1.89 1.09 -0.11", "Pt 1.89 1.09 -0.11", "Se 1.86 -1.07 -1.38", "Se 0.00 2.15 -1.38", "Se -1.86 -1.07 -1.38", "Se 1.83 -3.18 1.27", "Se 3.67 0.01 1.26", "Se 1.84 3.17 1.26", "Se -1.83 -3.18 1.27", "Se -1.84 3.17 1.26", "Se -3.67 0.01 1.26"], "next_states_found": [{"higher_by_eV": {"HSE06": 0.16}, "net_spin_μB": 0, "structure": "One Pt lies 1.35 Å along the normal and 0.71 Å sideways from a site of Pt, with 3 Se at 2.38 (×2) and 2.41 Å and 1 Nb at 2.53 Å. From it, that site's other neighbours are 2 Se at 3.89 Å. One Nb lies 1.05 Å inwards and 0.64 Å sideways from a site of Se, with 3 Pt at 2.53 and 2.56 (×2) Å and 3 Se at 2.55 (×2) and 3.22 Å. Those two sites are 2.49 Å apart. The sheet bends by 0.3 Å across the cell."}, {"higher_by_eV": {"HSE06": 0.31}, "net_spin_μB": 2, "structure": "One Nb lies 0.27 Å inwards from a site of Se, with 3 Pt at 2.44 (×2) and 2.48 Å and 3 Se at 3.12 (×2) and 3.15 Å."}]}, {"charge": 0, "method": "HSE06", "net_spin_μB": 1, "structure": "One Nb lies 0.24 Å inwards from a site of Se, with 3 Pt at 2.46 Å and 3 Se at 3.16 Å.", "largest_moments_μB": ["Nb 0.98"], "Bader_charges_e": ["Nb +1.43"], "one_electron_levels_in_the_gap_eV": {"HSE06": ["0.25: up, filled, 51% on Se, 33% on Nb, 16% on Pt"], "r²SCAN+rVV10 with spin–orbit coupling": ["0.28: filled", "1.39: empty"]}, "nearest_atoms": ["Nb 0.00 0.00 1.01", "Pt 0.00 -2.20 -0.08", "Pt -1.91 1.10 -0.08", "Pt 1.91 1.10 -0.08", "Se 1.84 -1.06 -1.33", "Se -1.84 -1.06 -1.33", "Se 0.00 2.13 -1.33", "Se 3.69 0.01 1.27", "Se -1.86 3.20 1.27", "Se 1.84 -3.20 1.27", "Se 1.86 3.20 1.27", "Se -1.84 -3.20 1.27", "Se -3.70 0.01 1.27"], "next_states_found": [{"higher_by_eV": {"HSE06": 0.11}, "net_spin_μB": 1, "structure": "One Pt lies 1.32 Å along the normal and 0.64 Å sideways from a site of Pt, with 3 Se at 2.39 (×2) and 2.57 Å and 1 Nb at 2.43 Å. From it, that site's other neighbours are 2 Se at 3.83 Å. One Nb lies 1.06 Å inwards and 0.66 Å sideways from a site of Se, with 3 Pt at 2.43 and 2.57 (×2) Å and 3 Se at 2.55 (×2) and 3.21 Å. Those two sites are 2.50 Å apart. The sheet bends by 0.3 Å across the cell."}]}, {"charge": -1, "method": "HSE06", "net_spin_μB": 0, "structure": "One Pt lies 1.48 Å along the normal and 0.53 Å sideways from a site of Pt, with 1 Nb at 2.35 Å and 2 Se at 2.38 Å. From it, that site's other neighbours are 3 Se at 3.14 and 3.85 (×2) Å. One Nb lies 1.03 Å inwards and 0.71 Å sideways from a site of Se, with 3 Pt at 2.35 and 2.60 (×2) Å and 3 Se at 2.54 (×2) and 3.23 Å. Those two sites are 2.50 Å apart. The sheet bends by 0.2 Å across the cell.", "Bader_charges_e": ["Pt -0.38", "Nb +1.76"], "one_electron_levels_in_the_gap_eV": {"HSE06": ["0.27: filled, 71% on Se, 22% on Pt, 7% on Nb", "0.36: filled, 66% on Se, 26% on Pt, 8% on Nb", "0.57: filled, 74% on Se, 24% on Pt", "1.66: empty, 44% on Se, 35% on Pt, 20% on Nb"], "r²SCAN+rVV10 with spin–orbit coupling": ["0.18 (×2): filled", "0.30 (×2): filled", "0.54 (×2): filled", "1.16 (×2): empty"]}, "charge_correction_eV": 0.74, "nearest_atoms": ["Pt 0.00 -1.28 1.56", "Nb 0.00 0.67 0.25", "Se -2.30 -1.90 1.66", "Se 2.30 -1.90 1.66", "Se 0.00 -2.99 -1.08", "Se 1.87 0.27 -1.43", "Se -1.87 0.27 -1.43", "Pt -1.89 2.40 -0.16", "Pt 1.89 2.40 -0.16", "Se 0.00 3.45 -1.39", "Pt 1.89 -3.94 0.24", "Pt -1.89 -3.94 0.23", "Se -1.85 4.47 1.20", "Se 1.85 4.47 1.20", "Se 3.71 1.41 1.20", "Se -3.71 1.41 1.20", "Se 0.00 -5.00 1.52", "Pt 3.72 -0.76 -0.02", "Pt -3.72 -0.76 -0.02"], "next_states_found": [{"higher_by_eV": {"HSE06": 0.22}, "net_spin_μB": 2, "structure": "One Pt lies 1.36 Å along the normal and 0.71 Å sideways from a site of Pt, with 3 Se at 2.38 (×2) and 2.60 Å and 1 Nb at 2.47 Å. From it, that site's other neighbours are 2 Se at 3.87 Å. One Nb lies 1.10 Å inwards and 0.73 Å sideways from a site of Se, with 3 Pt at 2.47 and 2.63 (×2) Å and 3 Se at 2.53 (×2) and 3.25 Å. Those two sites are 2.50 Å apart. The sheet bends by 0.3 Å across the cell."}, {"higher_by_eV": {"HSE06": 0.9}, "net_spin_μB": 0, "structure": "One Nb lies 0.41 Å inwards from a site of Se, with 3 Pt at 2.44 Å and 3 Se at 3.00 Å."}]}], "lowest_neutral_shapes_of_the_search": [{"method": "r²SCAN+rVV10, roughly, in the small cell", "above_the_lowest_eV": 0.0, "net_spin_μB": 1, "structure": "One Nb lies 0.22 Å inwards from a site of Se, with 3 Pt at 2.46 Å and 3 Se at 3.20 (×2) and 3.23 Å."}, {"method": "r²SCAN+rVV10, roughly, in the small cell", "above_the_lowest_eV": 0.05, "net_spin_μB": 1, "structure": "One Pt lies 1.32 Å along the normal and 0.67 Å sideways from a site of Pt, with 3 Se at 2.38 (×2) and 2.62 Å and 1 Nb at 2.43 Å. From it, that site's other neighbours are 2 Se at 3.81 and 3.84 Å. One Nb lies 1.07 Å inwards and 0.67 Å sideways from a site of Se, with 3 Pt at 2.43, 2.55 and 2.57 Å and 3 Se at 2.55, 2.57 and 3.25 Å. Those two sites are 2.51 Å apart. The sheet bends by 0.2 Å across the cell."}], "the_same_neutral_atoms_as_another_defect": {"lower_by_eV": {"HSE06": 1.22, "r²SCAN+rVV10": 1.3}, "method": "HSE06", "net_spin_μB": 1, "structure": "One Pt lies 0.15 Å sideways from a site of Se, with 1 Nb at 2.51 Å and 2 Pt at 2.58 Å. One Nb lies 0.38 Å sideways from a site of Pt, with 5 Se at 2.50, 2.54, 2.60, 2.71 and 2.78 Å and 3 Pt at 2.51, 3.27 and 3.36 Å. Those two sites are 2.49 Å apart."}, "run_times": ["r²SCAN+rVV10 single point in our DFT code (36 atoms): 16 s on 4 vCPUs (AMD EPYC).", "r²SCAN+rVV10 rough relaxations of the search, up to eight in turn, in our DFT code, 18 runs (36 atoms): 48 to 3,281 s each on 4 vCPUs (AMD EPYC 9755).", "relaxations with a learned potential, and not DFT (36 atoms): 6 s on one shared H100.", "r²SCAN+rVV10 single point in our DFT code, 7 runs (75 atoms): 33 to 185 s each on 16 vCPUs (AMD EPYC, AMD EPYC 9755).", "r²SCAN+rVV10 relaxation in our DFT code, 14 runs (75 atoms): 109 to 968 s each on 16 vCPUs (AMD EPYC 9755, Intel Xeon 6975P-C).", "HSE06 single point in our DFT code (75 atoms): 15 s on one H200.", "HSE06 relaxation in our DFT code, 18 runs (75 atoms): 13 to 36 s each on one H100.", "r²SCAN+rVV10 search for a lower electronic state in our DFT code, 7 runs (75 atoms): 375 to 1,109 s each on 16 vCPUs (AMD EPYC 9755).", "HSE06 search for a lower electronic state in our DFT code, 6 runs (75 atoms): 27 to 37 s each on one H100.", "screened hybrid single point in our DFT code (75 atoms): 23 s on one H200.", "screened hybrid single point with a search for a lower electronic state in our DFT code, 5 runs (75 atoms): 41 to 95 s each on one H100.", "rev-vdW-DF2 single point in our DFT code (75 atoms): 21 s on 16 vCPUs (AMD EPYC).", "rev-vdW-DF2 relaxation with a search for a lower electronic state in our DFT code, 5 runs (75 atoms): 104 to 307 s each on 16 vCPUs (AMD EPYC 9755).", "r²SCAN+rVV10 spin–orbit single point in our DFT code (75 atoms): 12 s on one H100.", "r²SCAN+rVV10 spin–orbit single point with a search for a lower electronic state in our DFT code, 5 runs (75 atoms): 19 to 60 s each on one H100."]}